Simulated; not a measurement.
{"formula": "CaPdSi3", "space_group": "I4mm", "property": "optical response and colour of a metal", "method": {"name": "r²SCAN", "program": "dft", "known_error": "In our tests on 21 metals, its reflectance near 633 nm missed the measured one by 4 percentage points in the median, but by 19 to 28 in copper, TiN and AuAl₂, and in an earlier test by 38 in VN."}, "notes": ["The spectrum is that of independent particles, without local fields or spin–orbit coupling. The free electrons' damping isn't calculated, but taken as 0.1 eV. The transitions between bands are smeared by 0.1 eV, and their lifetimes, which would smooth peaks and dips, are left out.", "A reflectance is a flat surface's at normal incidence, and the colour is that of its mirror reflection in daylight. They and ε are means over polarisations. The film is free-standing and has that mean ε, and the sunlight is AM1.5G. The sphere is far smaller than the wavelength, and a value for a range is a mean over photon energy. The dip is the lowest clear local minimum from 390 to 750 nm, and its place is only rough.", "The lowest plasmon is taken as the first energy at which ε₁ rises through zero with an ε₂ under 2, or under 5 if that zero is sharp. The strongest peak of energy loss can lie far higher. Over 8 eV ε₁ often grazes zero, so the plasmon can be many eV wide, and another zero could have counted. Its energy hasn't been tested against measurement."], "values": {"unscreened_plasma_energy_of_free_electrons_eV": 5.15, "least_unscreened_plasma_energy_over_polarisations_eV": 4.05, "polarisation_of_plasmon_and_onset": "across c", "lowest_plasmon_eV": 16.16, "interband_onset_eV": null, "reflectance_percent": {"450 nm": 53, "550 nm": 46, "633 nm": 47, "650 nm": 47}, "permittivity_at_633_nm": {"ε1": 1.3, "ε2": 12}, "dip_in_reflectance": {"wavelength_nm": 550, "reflectance_percent": 46}, "interband_ε2": {"0.5 eV": 53, "0.75 eV": 63, "1 eV": 43, "1.25 eV": 26, "1.5 eV": 14, "2 eV": 13, "3 eV": 19, "5 eV": 7.3}, "colour_CIELAB": {"L*": 74, "a*": 3, "b*": -6, "C*": 7}, "sunlight_absorbed_by_an_opaque_piece_percent": 40, "daylight_through_a_10_nm_film_percent": 31, "width_of_hyperbolic_range_eV": 0.0, "absorption_of_a_small_sphere_in_water_um2_per_um3": {"400 to 700 nm": 13, "700 to 1350 nm": 5.7}, "mean_interband_ε2_from_800_to_2500_nm": 41}, "structure": {"cell": {"a": 4.197, "c": 9.989}, "sites": [["Ca", "2a", 0, 0, 0], ["Pd", "2a", 0, 0, 0.3622], ["Si", "2a", 0, 0, 0.6029], ["Si", "4b", 0, 0.5, 0.2419]], "relaxed_in": "r²SCAN", "starting_structure": "a calculated one from the Alexandria database"}, "ground_state": {"method": "r²SCAN", "program": "dft", "energy_above_hull_meV_per_atom": 45, "magnetic_order": "none"}, "notes_on_the_results": {"notes": ["The free electrons' plasma energy is 5.15 eV (5.6 across c and 4.1 along c). The plasmon is given for light polarised across c, where the crystal conducts best. That polarisation's ε₁ first rises through zero at 2.26 eV, but with an ε₂ of 15 that is too damped to count as a plasmon. The lowest zero that is sharp, or has little loss, is the plasmon at 16.16 eV.", "Up to 8 eV, the mean ε₂ of the transitions between bands has local peaks of 67 at 0.7 eV and 20 at 2.7 eV. For light polarised across c, the ε₂ of the transitions between bands is already over 1 at 0.3 eV, the lowest energy that is looked at, so no onset is given. A clear window, in which it stays under 1 just above the plasmon, is looked for only where the plasmon lies under 5 eV.", "At 633 nm, by axis, ε is −2.9 + 14i across c and 9.7 + 9.1i along c. Depending on the polarisation, it reflects 53% across c and 36% along c, a contrast of 17 points.", "The absorption of a small sphere of it in water has no strong, clear peak between 0.5 and 5 eV, but rises to 78 μm² per μm³ by 5 eV. The sphere's plasmon needs ε₁ near −3.5 and a small ε₂.", "From 1.08 eV to 2.26 eV, ε₁ is negative for one polarisation and positive for another, and that is the widest of several such stretches. But to count as hyperbolic it has to be larger in size than ε₂ in both, and no such range is 0.05 eV wide. Within that stretch it comes nearest at 1.75 eV, where ε is −8.9 + 12i across c and 6.2 + 8.1i along c."]}, "run_times": {"this_property": ["r²SCAN single point with independent-particle optics (5 atoms, 864 k-points, 58 bands, k·p interpolation between the k-points): 59 s on 4 vCPUs (AMD EPYC)."]}}